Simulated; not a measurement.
{"formula": "Ni6AlGe", "space_group": "P4/mmm", "property": "magnetic moments under pressure", "method": {"name": "r²SCAN, from cells of slightly less and more volume with the shape and atoms relaxed, at 0 K", "program": "dft", "known_error": "In our tests of r²SCAN on three strongly magnetic metals, the net moment's fall with pressure was within 12% of the measured one in two of them, but three times too small in YFe₂, and in 29 crystals whose d ln m/d ln V was 1 or more, another meta-GGA found no magnetic order in half, and typically differed by a factor of two in the rest."}, "caution": "The crystal's structure or ground state is in some doubt; see the notes after the results.", "structure": {"cell": {"a": 4.991, "c": 3.529}, "sites": [["Ni", "2e", 0, 0.5, 0.5], ["Ni", "4j", 0.2496, 0.2496, 0], ["Al", "1b", 0, 0, 0.5], ["Ge", "1d", 0.5, 0.5, 0.5]], "relaxed_in": "r²SCAN", "starting_structure": "a calculated one from the Alexandria database"}, "values": {"log_moment_slope_with_log_volume": 1.28, "hydrostatic_bulk_modulus_GPa": 208}, "ground_state": {"method": "r²SCAN", "program": "dft", "energy_above_hull_meV_per_atom": 2, "magnetic_order": "ferromagnetic"}, "notes_on_the_results": {"notes": ["With 2% less and more volume (steps of 0.02 in ln V), and the shape and atoms relaxed, in the same magnetic order, the pressure changes by +4.37 and −3.97 GPa, which is a bulk modulus of 208 GPa. Each 1% of volume changes a by 0.33% and c by 0.33%.", "The integral of the spin density's size, which is 0.24 μB per atom, changes by −2.49% when squeezed and by +2.63% when stretched, so d ln m/d ln V is 1.28. The net moment changes by −0.020 and +0.021 μB per formula unit.", "The remaining notes are on the crystal's structure and ground state.", "DFT often gives a metal weak moments that the real one lacks, so this one's may not be real."]}, "run_times": {"this_property": ["r²SCAN relaxation in a fixed cell, 7 runs (8 atoms, 980 k-points, spin-polarised): from 16 s to 22 s (both of those: 1 step) on 16 vCPUs (Intel Xeon), summing to 2.2 min."]}}